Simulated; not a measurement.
{"formula": "Ti3MnRh2Al3", "space_group": "P-62m", "property": "orbital make-up of the electronic states", "method": {"name": "r²SCAN, with Löwdin's projections of the states", "program": "our DFT code", "known_error": "In our tests on 61 crystals, our DFT code and VASP agreed within 0.05 eV on a centre and 1 point on a share nine times in ten, but another choice of orbitals often changes a share by 10 to 60% of itself, and typically moves a centre by 0.1 eV, or by 0.3 for an early metal's d and 0.7 for a metal's p."}, "notes": ["Our DFT code projects the states on free atoms' orbitals, made orthogonal by Löwdin's method, and our own script averages over energy, so counts and shares are approximate.", "A shell's centre is the mean energy of the middle 80% of its filled states, over all its element's atoms, and its marks are the means around their 10% and 90% points. Its count includes its share of the bonds, so a formally empty shell has one too.", "Energies are from the Fermi level, and states are counted down to −12 eV, or −17 for Ti 3d and Al 3p. A shell may have gaps between its marks, so its centre is a mean and needn't be a level. Weight in a distant band can pull a mark far out, and the centre too.", "Densities of states are of both spins, and are converged to about 5%, except beside narrow peaks and in dips. Those at the Fermi level are averaged over about 0.1 eV, so beside a steep edge they take in its tail.", "The rest of the states lies in shells that aren't named, such as most elements' outer s, or in no orbital, as between the atoms. Most metals' empty p shells aren't projected on, so their neighbours' counts and shares take in part of that weight."], "structure": {"cell": {"a": 7.18, "c": 2.936}, "sites": [["Ti", "3f", 0.2672, 0, 0], ["Mn", "1b", 0, 0, 0.5], ["Rh", "2c", "1/3", "2/3", 0], ["Al", "3g", 0.6204, 0, 0.5]], "relaxed_in": "r²SCAN", "starting_structure": "a calculated one from the Alexandria database"}, "values": {"filled_shells": {"Ti 3d": {"electrons_per_atom": 2.9, "centre_eV": -2.04, "lower_mark_eV": -4.4, "upper_mark_eV": -0.5}, "Mn 3d": {"electrons_per_atom": 6.0, "centre_eV": -1.75, "lower_mark_eV": -3.0, "upper_mark_eV": -1.0}, "Rh 4d": {"electrons_per_atom": 8.4, "centre_eV": -3.1, "lower_mark_eV": -4.8, "upper_mark_eV": -1.5}, "Al 3p": {"electrons_per_atom": 2.4, "centre_eV": -3.32, "lower_mark_eV": -6.3, "upper_mark_eV": -0.7}}, "states_at_the_fermi_level_per_eV_per_atom": 0.46, "mean_states_per_eV_per_atom_in_ranges_from_the_fermi_level": {"−1.5 to 0 eV": 0.76, "−0.3 to 0 eV": 0.4, "0 to 0.3 eV": 0.42, "0 to 1.5 eV": 0.73}, "shares_at_the_fermi_level_percent": {"Ti 3d": 45, "Al 3p": 21, "Rh 4d": 19, "Mn 3d": 8, "the rest": 6}, "states_at_the_fermi_level_per_eV_per_atom_of_its_element": {"Ti 3d": 0.62, "Mn 3d": 0.34, "Rh 4d": 0.4, "Al 3p": 0.28}}, "ground_state": {"method": "r²SCAN", "program": "our DFT code", "energy_above_hull_meV_per_atom": 74, "magnetic_order": "none"}, "notes_on_the_results": {"notes": ["Within 1.5 eV of the Fermi level the density of states, per eV and atom and averaged over about 0.1 eV, is highest (1.40) at −1.15 eV. It stays above half of that from −2.68 to −0.83 eV, which reaches beyond those 1.5 eV. Within 1.5 eV of the Fermi level it is lowest (0.35) at −0.25 eV."]}, "run_times": {"this_property": ["Our DFT code, r²SCAN single point with density of states (9 atoms, 432 k-points, 2,662-point k-mesh for the density of states): 37 s on 16 vCPUs (Intel Xeon)."]}}